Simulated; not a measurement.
{"formula": "Ba3Sr4Ag4", "space_group": "Immm", "property": "orbital make-up of the electronic states", "method": {"name": "r²SCAN, with Löwdin's projections of the states", "program": "our DFT code", "known_error": "In our tests on 61 crystals, our DFT code and VASP agreed within 0.05 eV on a centre and 1 point on a share nine times in ten, but another choice of orbitals often changes a share by 10 to 60% of itself, and typically moves a centre by 0.1 eV, or by 0.3 for an early metal's d and 0.7 for a metal's p."}, "notes": ["Our DFT code projects the states on free atoms' orbitals, made orthogonal by Löwdin's method, and our own script averages over energy, so counts and shares are approximate.", "A shell's centre is the mean energy of the middle 80% of its filled states, over all its element's atoms, and its marks are the means around their 10% and 90% points. Its count includes its share of the bonds, so a formally empty shell has one too.", "Energies are from the Fermi level, and states are counted down to −12 eV, or −17 for Ba 5p. A shell may have gaps between its marks, so its centre is a mean and needn't be a level. Weight in a distant band can pull a mark far out, and the centre too.", "Densities of states are of both spins, and are converged to about 5%, except beside narrow peaks and in dips. Those at the Fermi level are averaged over about 0.1 eV, so beside a steep edge they take in its tail.", "The rest of the states lies in shells that aren't named, such as most elements' outer s, or in no orbital, as between the atoms. Most metals' empty p shells aren't projected on, so their neighbours' counts and shares take in part of that weight.", "The empty d shells of Ba and Sr are projected on for the shares, and not for the counts.", "The d shells of Ba and Sr are wide enough to take in part of the neighbours' states, so their weight at the Fermi level can be too high.", "These states are calculated without spin–orbit coupling, which would split Ba 5p.", "The remaining notes are on the crystal's structure and ground state.", "r²SCAN can give a metal moments that are too large, or that the real one lacks, and can choose the wrong order."], "caution": "The crystal's structure or ground state is in some doubt; see the notes after the results.", "structure": {"cell": {"a": 4.473, "b": 10.184, "c": 19.076}, "sites": [["Ba", "2a", 0, 0, 0], ["Ba", "4j", 0.5, 0, 0.4001], ["Sr", "8l", 0, 0.3137, 0.3287], ["Ag", "4h", 0, 0.2091, 0.5], ["Ag", "4i", 0, 0, 0.2542]], "relaxed_in": "r²SCAN", "starting_structure": "a calculated one from the Alexandria database"}, "values": {"filled_shells": {"Ba 5p": {"electrons_per_atom": 6.0, "centre_eV": -14.58, "lower_mark_eV": -14.8, "upper_mark_eV": -14.4}, "Ag 4d": {"electrons_per_atom": 9.9, "centre_eV": -4.89, "lower_mark_eV": -5.0, "upper_mark_eV": -4.7}}, "states_at_the_fermi_level_per_eV_per_atom": 0.76, "mean_states_per_eV_per_atom_in_ranges_from_the_fermi_level": {"−1.5 to 0 eV": 0.56, "−0.3 to 0 eV": 0.7, "0 to 0.3 eV": 0.97, "0 to 1.5 eV": 1.19}, "shares_at_the_fermi_level_percent": {"Ba 5d": 37, "Sr 4d": 33, "Ag 4d": 1, "the rest": 29}, "states_at_the_fermi_level_per_eV_per_atom_of_its_element": {"Ba 5d": 1.04, "Sr 4d": 0.7, "Ag 4d": 0.024}}, "ground_state": {"method": "r²SCAN", "program": "our DFT code", "energy_above_hull_meV_per_atom": 60, "magnetic_order": "ferromagnetic", "kind_of_order_is_decided_in_this_method": false}, "notes_on_the_results": {"notes": ["Within 1.5 eV of the Fermi level the density of states, per eV and atom and averaged over about 0.1 eV, is highest (1.52) at +0.55 eV. Within 1.5 eV of the Fermi level it is lowest (0.33) at the lower end of that range.", "The remaining notes are on the crystal's structure and ground state.", "The magnetic order is undecided, since no order with opposed spins was tried."]}, "run_times": {"this_property": ["Our DFT code, r²SCAN single point with density of states, 2 runs (11 atoms, 8×8×8 k-mesh, 15×15×15 k-mesh for the density of states, spin-polarised): 4.0 to 6.2 min each on 16 vCPUs (AMD EPYC).", "Of these, the runs added for the analysis of the shells (methods run: r²SCAN) used 65 vCPU-minutes.", "Of these, the runs added for the analysis of the Fermi level (methods run: r²SCAN) used 99 vCPU-minutes.", "A calculation may also rest on runs that weren't added for it."]}}